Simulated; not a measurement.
{"film": "amorphous Ga₂O₃", "defect": "one H in an oxygen vacancy", "series": "Single H atoms in oxygen vacancies in amorphous Ga₂O₃, from site to site", "method": "Plane-wave PAW DFT in our DFT code, at the one k-point (¼, ¼, ¼) and at the film's own fixed lattice. r²SCAN found the structures, with the middle of a smooth cutoff at 330 eV in the searches and then at 540 eV. HSE06, DD-PBE0 and HISS are single points at those structures, at 510 eV. DD-PBE0 has 1/ε∞ = 0.307 of exact exchange, by the film's calculated ε∞, and HISS is a double range-separated hybrid. An even number of electrons was relaxed without spin, and then tested for a lower magnetic state in r²SCAN, but in the hybrids only at saddles with a narrow gap. \"HSE06, relaxed\" is no single point, but has each structure converged again in HSE06. At each charge DFT relaxed starting structures about the site, and for a full shell that stayed there a learned potential proposed more. The lowest form at the site was taken, which needn't be the lowest in the cell. Where hops were searched, it then settled, step by step, into any lower minimum that it reaches with its electrons kept, either over less than 0.2 eV or, if that minimum is no hop away, by a way no higher than its lowest hop. Values are for the settled form unless they say otherwise. Only forms with the H on metal were searched, and a hydroxyl beside trapped electrons may lie lower. Further electrons count as the defect's if a metal within 4.2 Å of the H has a good share of them, so their trap may be a new bond beside it. Some starts at −1 moved metals or an O by 1 to 3 Å to make room for one, and how fast such a form arises is unknown. The learned potential followed up only the first round of those starts, and only where that gave a new or lower form. A formation energy has the Fermi level at the conduction edge, counts O from ½O₂ and H from ½H₂ at rest, and has Kumagai and Oba's correction for a charge's images. A level (q/q′) is the Fermi level at which those charges tie. Levels are counted from the same method's conduction edge in the perfect cell, with its atoms at rest, so a negative one is in the gap and a positive one in the band. That edge is at Γ, from a 2×2×2 mesh. Electrons that spread over more than a quarter of the atoms are the band's, and give no value. Atoms' shares and charges, lengths and harmonic wavenumbers are r²SCAN's. A free energy adds the ideal gas and three modes for each atom that comes or goes, and no other change in the film's vibrations or edges. To see whether the glass itself had relaxed, each full shell's form was undone, with any missing O put back in the best of up to 25 holes. A form one hop away wasn't, and may include such a gain. It's the end of one of the lowest few hops, and others may end lower. In, Ga and Zn count as bonded to O within 2.65, 2.35 and 2.5 Å, and to H within 2.45, 2.2 and 2.25. A bond to O is broken or made if it passes that by 0.15 Å on both sides. Coordinates are in Å from the O, the vacant site, the H or the middle of two H.", "film's_making": "The film is modelled by 8 cubic, periodic and stoichiometric cells of 180 atoms, with no surface and no hydrogen of their own. A learned potential cooled each from a melt, at 10 K/ps from 1,900 to 700 K, at no pressure. r²SCAN relaxed the cells to zero pressure, though a cube keeps a shear stress of about 1 GPa, and aged them: it put a vacancy (neutral, and +2) or a proton at each O, or a hydride beside each metal atom, relaxed, undid that and relaxed again, and kept any form that was over 0.04 eV lower with no O–O or metal–metal bond. A wider search can still find lower ones. A sputtered or ALD film isn't made so, and its structure may differ.", "known_errors": "At 34 sites r²SCAN's search was repeated with twice the effort and another seed. Of their 60 forms, 49 kept their energy within 0.05 eV. Seven came out lower, by up to 0.4 eV (about 30% of r²SCAN's gap), and four higher, by up to 0.75. Forms in five compositions were relaxed again in cells eight times as large, in r²SCAN at the lower cutoff and with no new search. Some bare vacancies then gave their electrons to the band, and fell by 0.4 to 1.5 eV (30% of r²SCAN's gap or more), so the small cell can hold forms that a film wouldn't. They were all three neutral ones whose filled level lay within 0.3 eV of the conduction edge, three of 13 from there to 0.7, and seven of nine at +1 within 0.6, but none of 13 deeper forms. With electrons kept at the defect, 39 levels moved by 0.05 eV (root mean square; 4% of that gap), and 81 formation energies by 0.06, but 20 others, in which more than five atoms move over 0.5 Å, by 0.18 (15%). At the same structures, 16 r²SCAN levels differed in VASP by 0.04 eV, and 40 formation energies by 0.07 (root mean squares; 3 and 5% of the gap). From each method's conduction edge, 29 levels lay on average 0.57 eV higher in r²SCAN than in the RPA with G₀W₀'s edge, and 0.40 higher in HSE06 (19 and 14% of G₀W₀'s gap). DD-PBE0's and HISS's differed from the RPA's by 2 and 5% of it (root mean squares), though their gaps are 17% wider. Those tests were made before starts that rearrange the film were added at −1. With about twice the starts, that form's energy then stayed within 0.05 eV at 11 of 16 sites, fell at two, by up to 0.7 eV (about half of r²SCAN's gap), and rose at three, by up to 0.5. In cells eight times as large, 20 forms with two electrons trapped beside one H were relaxed again too. Five of the nine whose filled level lay over r²SCAN's conduction edge or within 0.3 eV of it gave them to the band, but none of 11 deeper ones. With their electrons kept, their levels moved by 0.05 eV (root mean square; 3% of r²SCAN's gap). ", "lab_check": "We found no measured thermodynamic level or formation energy of this defect in an amorphous film, so those and their trends with composition are unchecked. In crystalline ZnO, r²SCAN makes H on an O site a shallow donor, as is observed. Five of hydrogen's harmonic wavenumbers in crystalline ZnO and In₂O₃ were 5.3% from measured ones in r²SCAN (root mean square, with the stretches' anharmonicity taken out), which just misses our bar of 5%. This defect's two were 8% low and 5% high. HSE06's gap of amorphous InGaZnO₄ is 21% under measured ones, and DD-PBE0's and HISS's are 8 to 9% over.", "cell": {"atoms": "Ga72 O108", "side_Å": 12.8, "film's_density_g/cm³": 5.26}, "site": "cell 7, site 131 (Ga3), an O that was chosen at random, apart from its cell's others", "that_O_in_the_perfect_film": {"its_metals_(and_how_many_O_each_has)": "Ga at 1.87 Å (4 O), Ga at 1.88 Å (4 O), Ga at 1.90 Å (5 O)", "Bader_charge_e": -1.32, "electron's_potential_energy_over_the_mean_at_O_eV": -0.08, "atoms_within_3.5_Å_xyz": "O 0.00 0.00 0.00; Ga 0.80 1.61 0.51; Ga 1.15 -1.05 -1.05; Ga -1.64 -0.88 0.37; O 0.52 -2.56 -0.21; O -2.26 -0.34 -1.40; O 1.44 2.09 -1.16; O 2.31 1.04 1.45; O 0.08 0.26 2.94; O -0.44 2.57 1.43; O -1.26 -1.84 2.00; O 1.13 -0.42 -2.75; O -1.29 2.73 -1.30; Ga 0.27 -2.87 1.64; O 1.93 -1.79 2.07; Ga -2.45 1.40 -1.80; O 2.94 -1.50 -0.76; Ga 1.85 -0.11 2.84; O -3.24 -0.15 1.15; O -2.27 -2.62 -0.39"}, "cell's_gap_eV": {"r²SCAN": 2.29, "HSE06": 3.44, "DD-PBE0": 4.74, "HISS": 4.49, "HSE06, relaxed": 3.46}, "calculated_static_permittivity_in_the_correction": 11.1, "charges": [{"charge": "+1", "starting_structures": "29", "hydrogen_is": "H on metal", "hydrogen": [{"nearest_O_Å": 2.287, "its_metals": "Ga at 1.51 Å (3 O)", "Bader_charge_e": -0.29}], "from_the_chosen_site_Å": 0.94, "film's_change": {"furthest_move": "Ga by 1.11 Å", "move_over_0.5_Å": "4 Ga and 6 O", "bonds_broken": "6 Ga–O", "bonds_made": "4 Ga–O"}, "atoms_within_3.5_Å_xyz": "H 0.00 0.00 0.00; Ga -1.03 -1.08 0.18; O 0.20 2.02 1.05; O -1.78 -1.10 -1.59; Ga 1.88 1.79 0.42; O 0.56 -0.39 2.55; O 1.88 1.31 -1.40; O -0.93 2.03 -1.56; Ga -2.02 0.68 -2.07; O -0.91 -2.40 1.54; O 0.54 -2.88 -0.66; O -2.88 -0.78 0.86; O 3.07 0.54 1.16; Ga 2.34 -0.68 2.37; Ga 0.05 1.33 3.20", "H's_wavenumbers_cm⁻¹": [2177, 693, 438], "formation_energy_eV": {"r²SCAN": 3.52, "HSE06": 3.58, "DD-PBE0": 4.14, "HISS": 4.19, "HSE06, relaxed": 3.6}, "of_which_the_images'_correction_in_r²SCAN_eV": 0.11, "to_add_for_a_free_energy_eV": {"note": "Those two gases can't be in equilibrium together. In H₂, water sets a far lower potential for O, which wasn't calculated."}}, {"charge": "0", "starting_structures": "12, of which 7 gave electrons to the conduction band and 1 trapped their charge elsewhere in the film", "hydrogen_is": "H on metal", "hydrogen": [{"nearest_O_Å": 2.453, "its_metals": "Ga at 1.65 Å (5 O), Ga at 1.81 Å (3 O)", "Bader_charge_e": -0.44}], "trapped_electrons": {"of_the_highest_filled_level": "Ga with 3 O has 30% (and gains 0.47 e), Ga with 3 O has 8% (and gains 0.27 e)", "closest_of_those_metals": "Ga–Ga at 2.73 Å, against 3.11 in the perfect film"}, "from_the_chosen_site_Å": 0.82, "film's_change": {"furthest_move": "O by 0.62 Å", "move_over_0.5_Å": "1 O"}, "trapped_electrons'_Kohn–Sham_level_eV": {"r²SCAN": -0.47, "HSE06": -1.11, "DD-PBE0": -2.25, "HISS": -1.79, "HSE06, relaxed": -1.08}, "formation_energy_eV": {"r²SCAN": 4.94, "HSE06": 4.9, "DD-PBE0": 5.01, "HISS": 5.32, "HSE06, relaxed": 4.89}}, {"charge": "−1", "starting_structures": "51, of which 10 gave electrons to the conduction band, 2 trapped their charge elsewhere in the film and 4 went to another place or bonding", "hydrogen_is": "H on metal", "hydrogen": [{"nearest_O_Å": 2.321, "its_metals": "Ga at 1.54 Å (5 O), Ga at 2.13 Å (3 O)", "Bader_charge_e": -0.41}], "trapped_electrons": {"of_the_highest_filled_level": "Ga with 3 O has 24% (and gains 0.70 e), Ga with 3 O has 15% (and gains 0.51 e)", "closest_of_those_metals": "Ga–Ga at 2.41 Å, against 3.11 in the perfect film"}, "from_the_chosen_site_Å": 1.25, "film's_change": {"furthest_move": "O by 0.58 Å", "move_over_0.5_Å": "1 O"}, "atoms_within_3.5_Å_xyz": "H 0.00 0.00 0.00; Ga -0.77 -1.30 -0.26; Ga 1.85 1.00 -0.33; O 0.68 2.11 0.68; O 1.07 -0.24 2.27; O -2.45 -0.63 0.44; O -1.26 -0.79 -2.14; O -0.41 -2.38 1.40; O 1.16 -2.47 -0.87; Ga 2.21 -1.04 -1.57; Ga -1.50 0.96 -2.48; Ga -0.59 -1.16 2.78; O -0.34 2.31 -2.03; Ga 0.59 1.58 2.70; O -1.16 0.62 2.94", "H's_wavenumbers_cm⁻¹": [2050, 719, 680], "trapped_electrons'_Kohn–Sham_level_eV": {"r²SCAN": -0.5, "HSE06": -1.21, "DD-PBE0": -2.34, "HISS": -1.86, "HSE06, relaxed": -1.23}, "formation_energy_eV": {"r²SCAN": 4.92, "HSE06": 4.57, "DD-PBE0": 4.15, "HISS": 4.58, "HSE06, relaxed": 4.54}, "of_which_the_images'_correction_in_r²SCAN_eV": 0.14, "to_add_for_a_free_energy_eV": {"for its H, against 0.05 bar of H₂": {"100 °C": 0.33}, "note": "Those two gases can't be in equilibrium together. In H₂, water sets a far lower potential for O, which wasn't calculated."}}], "level_(+1/−1)_from_the_conduction_edge_eV": {"r²SCAN": 0.7, "HSE06": 0.49, "DD-PBE0": 0.0, "HISS": 0.2, "HSE06, relaxed": 0.47}, "stable_charge_at_the_conduction_edge,_before_any_hop": {"r²SCAN": "+1", "HSE06": "+1", "DD-PBE0": "+1", "HISS": "+1", "HSE06, relaxed": "+1"}, "those_methods_agree_on_it": true, "formation_energy_of_this_site's_vacancy_with_no_H,_before_any_settling_elsewhere,_by_charge_eV": {"+2": {"r²SCAN": 4.16, "HSE06": 4.55, "DD-PBE0": 5.77, "HISS": 5.86, "HSE06, relaxed": 4.59}, "0": {"r²SCAN": 3.6, "HSE06": 3.39, "DD-PBE0": 3.52, "HISS": 3.85, "HSE06, relaxed": 3.38}}, "energy_of_filling_it_from_H₂,_for_each_H,_with_electrons_at_the_conduction_edge_eV": {"from charge 0 to +1": {"r²SCAN": -0.08, "HSE06": 0.19, "DD-PBE0": 0.62, "HISS": 0.33, "HSE06, relaxed": 0.22}, "from charge +2 to +1": {"r²SCAN": -0.64, "HSE06": -0.97, "DD-PBE0": -1.63, "HISS": -1.68, "HSE06, relaxed": -0.99}}, "notes": ["At charge 0, in r²SCAN, the highest filled level lies over the conduction edge or within 0.6 eV of it, so in a larger cell the band may take its electrons."], "note_on_the_runs": "A run of rough relaxations has up to four, with the time of all and the steps of the longest.", "run_times": ["rough r²SCAN relaxations of a search, in our DFT code, 25 runs (180 atoms): 55 to 591 s each on 8 vCPUs (AMD EPYC).", "relaxations with a learned potential, and not DFT, 2 runs (180 atoms): 4 to 8 s each on one shared H100.", "rough r²SCAN relaxations of a search, in our DFT code, 18 runs (180 atoms): 180 to 2,831 s each on 4 vCPUs (AMD EPYC, Intel Xeon).", "r²SCAN relaxation and single point, in our DFT code, 4 runs (180 atoms): 236 to 387 s each on 8 vCPUs (AMD EPYC).", "single points in HSE06, DD-PBE0, HISS, with the search for lower states, in our DFT code, 4 runs (180 atoms): 48 to 110 s each on one H200.", "HSE06 relaxation and single point, in our DFT code, 4 runs (180 atoms): 19 to 44 s each on one H200.", "r²SCAN force constants by finite differences, in our DFT code, 3 runs (180 atoms): 254 to 267 s each on 8 vCPUs (AMD EPYC).", "the molecule O₂ in each method, in our DFT code (2 atoms): 46 s on one H200.", "the molecule H₂ in each method, in our DFT code (2 atoms): 47 s on one H200.", "rough r²SCAN relaxations of a search, in our DFT code (180 atoms): 12 s on one H200.", "r²SCAN relaxation and single point, in our DFT code (180 atoms): 14 s on one H200.", "single points in r²SCAN, HSE06, DD-PBE0, HISS, with the search for lower states, in our DFT code (180 atoms): 116 s on one H200.", "single points in HSE06, with the search for lower states, in our DFT code (180 atoms): 36 s on one H200."]}